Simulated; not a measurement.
{"formula": "Ti2TaCu", "space_group": "P4/mmm", "property": "electric field gradients and quadrupole couplings", "method": {"name": "r²SCAN", "program": "dft", "known_error": "In our tests on 74 crystals, 83 quadrupole couplings of various elements lay typically 10% from the measured ones, and within 25% four times in five, though small ones can be far off."}, "notes": ["The gradients are for atoms at rest. Vzz is the tensor's principal value of largest size. A coupling is the size of eQVzz/h, for the isotope's tabulated quadrupole moment Q (Stone, IAEA, INDC(NDS)-0833, 2021).", "Spin–orbit coupling is left out, which can move the gradients at and beside Ta. In our tests it moved some heavy elements' by next to nothing, and Bi's in Bi₂Se₃ by over half."], "caution": "Some of these results are doubtful; see the notes after them.", "structure": {"cell": {"a": 2.887, "c": 7.696}, "sites": [["Ti", "2g", 0, 0, 0.272], ["Ta", "1c", 0.5, 0.5, 0], ["Cu", "1d", 0.5, 0.5, 0.5]], "relaxed_in": "r²SCAN", "starting_structure": "a calculated one from the Alexandria database"}, "values": {"sites": {"Ti": {"Vzz_1e21_V_per_m2": -0.58, "asymmetry": 0.0, "isotope": "49Ti", "quadrupole_coupling_size_MHz": 3.45, "highest_NQR_line_MHz": 0.739}, "Ta": {"Vzz_1e21_V_per_m2": -9.39, "asymmetry": 0.0, "isotope": "181Ta", "quadrupole_coupling_size_MHz": 719, "highest_NQR_line_MHz": 154}, "Cu": {"Vzz_1e21_V_per_m2": -3.01, "asymmetry": 0.0, "Vzz_axis": "along c", "isotope": "63Cu", "quadrupole_coupling_size_MHz": 16.0, "highest_NQR_line_MHz": 8.02}}}, "ground_state": {"method": "r²SCAN", "program": "dft", "energy_above_hull_meV_per_atom": 76, "magnetic_order": "none"}, "notes_on_the_results": {"notes": ["By Löwdin's projections, Cu's d orbitals hold 9.66 electrons, and dxy + dx²−y² − (dxz + dyz)/2 − dz² is −0.01, with z along the axis of Vzz. These counts move charge from anions to cations, so they compare only between sites with like neighbours, and to about 0.03 electron. A positive imbalance makes Vzz more positive, but uneven p orbitals, which aren't counted, often outweigh it.", "At Ti and Ta, a coarser mesh of k-points may change the gradient by up to a quarter, or by 0.04 × 10²¹ V/m² where it is small.", "The remaining notes are on the crystal's structure and ground state.", "The crystal's relaxation moved far from the starting structure."]}, "run_times": {"this_property": ["r²SCAN single point with electric field gradients (4 atoms, 15,680 k-points): 16 s on 16 vCPUs (Intel Xeon).", "r²SCAN single point with electric field gradients (4 atoms, 6,174 k-points): 30 s on 4 vCPUs (Intel Xeon).", "r²SCAN single point (4 atoms, 3,072 k-points): 31 s on 4 vCPUs (Intel Xeon).", "Together these used 8.3 vCPU-minutes."]}}